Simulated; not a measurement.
{"formula": "Y3GeTe2", "space_group": "P-3m1", "property": "relaxed structure and formation energy", "method": {"name": "r²SCAN+rVV10", "program": "dft"}, "notes": ["A learned potential took the relaxation's first steps, and DFT finished it. No distortion of lower symmetry was looked for, except any that an order of spins or orbitals brings, so the crystal may be unstable against one.", "The values with spin–orbit coupling rest on a further run, with no atom moved. All the others leave it out.", "The hull is built from a list of measured and predicted phases of these elements, in the same method. Most of those were relaxed by a learned potential and then loosely by DFT, which in a few left the potential's cell as it was.", "In our tests the cohesive energies of 22 transition metals missed by 0.4 eV per atom on average, and a compound carries its elements' errors in proportion.", "The states at the Fermi level are averaged over about 0.1 eV.", "A label such as Y1 counts that element's sites, in the structure's order.", "The formation energy is relative to hcp Y (ferromagnetic in r²SCAN+rVV10, unlike the real metal; the moments lower that metal by about 40 meV per Y atom), diamond Ge and trigonal Te."], "structure": {"cell": {"a": 4.26, "c": 10.667}, "sites": [["Y", "1a", 0, 0, 0], ["Y", "2d", "1/3", "2/3", 0.3595], ["Ge", "1b", 0, 0, 0.5], ["Te", "2d", "1/3", "2/3", 0.8283]], "relaxed_in": "r²SCAN+rVV10", "before_relaxation": {"source": "a guess, made by putting other elements into another crystal's structure, and relaxing or resizing it with learned potentials", "space_group": "P-3m1", "cell": {"a": 4.289, "c": 10.821}, "sites": [["Y", "1a", 0, 0, 0], ["Y", "2d", "1/3", "2/3", 0.3621], ["Ge", "1b", 0, 0, 0.5], ["Te", "2d", "1/3", "2/3", 0.8295]]}}, "values": {"formation_energy_eV_per_atom": -1.487, "energy_above_hull_meV_per_atom": 40, "cohesive_energy_eV_per_atom": 5.17, "band_gap_eV": 0.0, "states_at_fermi_level_per_eV_per_atom": 0.3, "unenhanced_sommerfeld_coefficient_mJ_per_K2_per_mol_of_atoms": 0.72, "density_g_per_cm3": 5.89, "volume_Å3_per_atom": 27.94, "magnetic_order": "none", "formation_energy_with_spin_orbit_eV_per_atom": -1.481, "band_gap_with_spin_orbit_eV": 0.0, "states_at_fermi_level_with_spin_orbit_per_eV_per_atom": 0.31, "dimensions_of_bonding": 3, "is_polar": false, "nearest_neighbours_Å": {"Y–Ge": 2.88, "Y–Te": 3.07}, "neighbours": {"Y1": "6 Te at 3.07 Å [YTe₆ octahedron]", "Y2": "3 Ge at 2.88 Å and 3 Te at 3.17 Å", "Ge": "6 Y at 2.88 Å [octahedron, angles 85 to 95°]", "Te": "6 Y (3 at 3.07 and 3 at 3.17 Å) [TeY₆ octahedron, angles 84 to 94°]"}, "shortest_distances_of_other_pairs_Å": {"Y–Y": 3.88}, "lowest_mixture_of_other_formulas": [{"formula": "Y8Ge3Te5", "space_group": "R-3m", "share_of_atoms": 0.667, "formation_energy_eV_per_atom": -1.502, "structure_is_by_analogy": true}, {"formula": "Y4GeTe3", "space_group": "Cmmm", "share_of_atoms": 0.333, "formation_energy_eV_per_atom": -1.54, "structure_is_from": "Alexandria"}], "energy_above_that_mixture_meV_per_atom": 28}, "notes_on_the_results": {"notes": ["Through its 6 Te, Y1 shares edges with 12 Y, and corners with 6 Y (Y–Te–Y 177°). Through its 3 Te, Y2 shares edges with 3 Y, and corners with 9 Y (Y–Te–Y 84 to 177°). That count leaves out Ge.", "The crystal lies 40 meV per atom above another structure of this formula, one built by analogy with a form of Ce₃GeTe₂, in space group C2/m. That structure has a formation energy of −1.526 eV per atom and 27.9 Å³ per atom, and is listed with 12 atoms in its primitive cell. On its own mesh of k-points, that structure's gap is zero in r²SCAN+rVV10.", "The relaxed crystal is itself among the listed phases, one built by analogy with a form of Y₃GeS₂.", "No lower state came from starting with parallel or opposed spins."], "on_the_method": {"known_error": "On compounds with a large volume per atom in our tests, it missed measured formation enthalpies by 0.06 eV per atom and volumes by 1.7% on average. Its competing phases and elements may have used any of our builds. Put on one zero, their energies agreed within 0.13 meV per atom in nine of ten, but about one magnetic run in fifty ended in another state."}}, "run_times": {"relaxation_and_ground_state": ["The learned potential PET-MAD, first guess at the structure, which DFT may not use (6 atoms): 12 s on 4 vCPUs (Intel Xeon).", "r²SCAN+rVV10 single point, 7 runs (6 atoms): from 9 s (243 k-points, light settings) to 17 s (576 k-points) on 4 vCPUs (Intel Xeon), summing to 94 s.", "r²SCAN+rVV10 single point, 3 runs (12 atoms, 128 k-points, spin-polarised, light settings): 7 to 22 s each on 16 vCPUs (Intel Xeon), summing to 47 s.", "r²SCAN+rVV10 relaxation (6 atoms, 243 k-points, 5 steps): 9 s on 16 vCPUs (Intel Xeon).", "r²SCAN+rVV10 single point with band energies (6 atoms, 243 k-points, bands at 166 k-points): 8 s on 16 vCPUs (Intel Xeon).", "r²SCAN+rVV10 single point with density of states (6 atoms, 144 k-points, 1,152-point k-mesh for the density of states): 12 s on 4 vCPUs (Intel Xeon).", "r²SCAN+rVV10+SOC single point with density of states (6 atoms, 144 k-points, 1,152-point k-mesh for the density of states): 12 s on 16 vCPUs (Intel Xeon).", "Together these used 28 vCPU-minutes."]}}